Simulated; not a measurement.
{"formula": "Ag5AuF6", "space_group": "C2/m", "property": "band gap", "method": {"name": "HSE06, without phonons or spin–orbit coupling, but for the values that name the coupling", "program": "dft", "known_error": "In our tests on 80 compounds of Cu or Ag, HSE06 missed the measured gap by 0.35 eV on average, and was usually too narrow."}, "notes": ["HSE06's band edges were sought on its k-mesh, at points where the ground state's bands lie at or near their edges, and where its own levels pointed to a narrower gap. So a place that symmetry doesn't fix is usually taken from those bands, and is only rough.", "The change that spin–orbit coupling makes to the gap is from HSE06 made self-consistent with it.", "Coordinates of k are in the reciprocal axes of the conventional cell."], "structure": {"cell": {"a": 6.181, "b": 10.077, "c": 5.788, "beta": 95.71}, "sites": [["Ag", "2a", 0, 0, 0], ["Ag", "4g", 0, 0.3627, 0], ["Ag", "4h", 0, 0.2139, 0.5], ["Au", "2d", 0, 0.5, 0.5], ["F", "4i", 0.2139, 0, 0.6352], ["F", "8j", 0.1969, 0.1761, 0.194]], "relaxed_in": "r²SCAN", "starting_structure": "a calculated one from the Alexandria database"}, "values": {"band_gap_eV": 1.77, "gap_type": "indirect", "valence_top_at": "zone-boundary point k = (0.5, 0.5, −0.5)", "conduction_bottom_at": "Γ", "least_direct_gap_eV": 2.15, "least_direct_gap_at": "near k = (0.08, 0, 0.18)", "band_gap_with_spin_orbit_eV": 1.76, "least_direct_gap_with_spin_orbit_eV": 2.15}, "ground_state": {"method": "r²SCAN", "program": "dft", "energy_above_hull_meV_per_atom": 44, "band_gap_eV": 0.69, "band_gap_with_spin_orbit_eV": 0.7, "magnetic_order": "none"}, "run_times": {"this_property": ["HSE06 single point with band energies, 2 runs (12 atoms): 19 s (3×3×3 k-mesh, bands at 2 k-points) and 36 s (90 k-points, bands at 5 k-points) on 16 vCPUs (AMD EPYC).", "HSE06+SOC single point with band energies (12 atoms, 3×3×3 k-mesh, bands at 2 k-points): 2.5 min on 16 vCPUs (AMD EPYC).", "Together these used 54 vCPU-minutes."]}}